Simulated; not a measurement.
{"material": "W on ZnTe(110)", "family": "semiconductors under one contact", "design": {"semiconductor": "ZnTe", "face": "(110)", "contact": "W"}, "name": "W on ZnTe(110)", "semiconductor": "ZnTe", "semiconductor_face": "(110)", "contact": "W", "contact_structure": "bcc", "contact_space_group": "Im-3m", "spin": "none, so any magnetic order is left out", "terminating_element": null, "segregated_element": null, "method": "Periodic cells of alternating semiconductor and contact, each with two interfaces and its own orientation of the contact, which takes the strain. The learned potential PET-MAD chose each cell's endings and arrangement. Our DFT code then relaxed all but the semiconductor's middle in r²SCAN (PAW, 480 eV). A barrier joins r²SCAN's Fermi level to the bulk's HSE06 band edges through the electrostatic potential in that middle, with spin–orbit coupling in the valence edge. It and the interface energy are means of the cell's two interfaces. The interface energy is against the bulk semiconductor and the strained contact, whose strain energy is the learned potential's, at the chemical potentials given, which are in the middle of any range that is left free, and against the pure element for any added atoms. That with no reservoir has each cell at the potentials that favour it least, of those that the two crystals allow. A relaxation has settled once its forces are under 0.12 eV/Å and the next step promises under 0.03 eV, or once they are under 0.35 eV/Å and two steps have gained under 0.03 eV.", "check_against_measurements": {"summary": "The calculated electron barriers were compared with 84 published values, for cleanly laid metals and a few silicides on 16 semiconductors, and their difference between two semiconductors under one contact was 0.42 eV off (root mean square), or 0.38 eV without two partly finished cases. Diamond, SiC, GaN and ZnO were then set aside, as their barriers had been 0.6 to 1.2 eV off in separate checks of changing the contact, and on the other eleven it was 0.30 eV off, against 0.58 eV for predicting none, with barriers that were 0.16 eV too low on average, and nearly 0.4 eV on ZnS, ZnTe and CdTe. The difference between two contacts on one III–V crystal was worse than predicting none, and so was that between two nitrides or other such compounds on Si or Ge. On Ge, counting a later comparison, six of the seven contacts that were calculated under 0.35 eV measure 0.49 to 0.60. The ordered alloys, InAs, GaSb, AlSb, AlP, BP, BAs, BeTe, CdSe, the polar faces of CdS, compound contacts on any of these but Si and Ge, hole barriers, interface energies and the effect of changing the face are unchecked.", "properties": {"electron barrier": {"bar": "missed, with an error in a change of 0.42 eV, against a bar of 0.40 and 1.50 for predicting no change, once two partly finished cases are counted", "least_change_taken_as_resolved": "0.45 eV"}}, "failed": {"a barrier's change between two contacts on one III–V crystal": "an error in a change of 0.22 eV, against a bar of 0.40 and 0.17 for predicting no change", "a barrier's change between two nitrides or other such compounds on Si or Ge": "an error in a change of 0.36 eV, against a bar of 0.40 and 0.26 for predicting no change"}}, "notes": ["every interface is clean and at 0 K; the search lets the outer 3 to 4 Å of each crystal mix, which for a reactive metal can take up most or all of the contact, as that may be only 11 Å thick", "the search is short and can miss the lowest arrangement, and the barriers have no image lowering or band bending", "the k-mesh is shifted to leave out the zone's centre, so states at a band's very edge aren't sampled; a negative barrier means that the Fermi level lies in the band, and its size is rough", "VASP supplied the band edges' small steps from the k-mesh to the true extrema, and the spin–orbit shift"], "caution": "Some of these results are doubtful; see the notes after them.", "electron_barrier_eV": 1.19, "hole_barrier_eV": 0.77, "hse06_band_gap_eV": 1.96, "interface_energy_J_per_m2": 2.29, "interface_energy_with_no_reservoir_J_per_m2": 2.5, "values_are": "means over the cells", "cells_without_a_result": 0, "barrier_standard_error_eV": 0.21, "barrier_standard_error_is": "from these cells' scatter", "chemical_potentials_against_the_elements_eV": {"Zn": -0.57, "Te": -0.57, "W": 0.0}, "cells": [{"contact_face": "(100)", "contact_strains_percent": [2.3, -3.5], "area_angstrom2": 79.3, "formula": "Te40W63Zn34", "electron_barrier_eV": 1.13, "hole_barrier_eV": 0.83, "interface_energy_J_per_m2": 2.27, "rough_electron_barriers_at_the_semiconductors_upper_and_lower_faces_from_the_field_in_its_middle_eV": [1.08, 1.18], "depth_of_the_deepest_atom_whose_bonding_differs_from_the_bulks_angstrom": 4.8, "k_mesh": [4, 2, 1], "largest_force_eV_per_angstrom": 0.076, "relaxation_settled": true, "thickest_mixed_layer_angstrom": 0.1, "contact_atoms": 63, "contact_atoms_over_3.6_angstrom_from_the_semiconductors": 38, "structure_from_the_learned_potential": {"lattice_angstrom": [[0.0, 6.115, 0.0], [-12.971, 0.0, 0.0], [-2.436, 1.995, 40.041]], "species": ["W", "W", "W", "W", "W", "W", "W", "W", "W", "W", "W", "W", "W", "W", "W", "W", "W", "W", "W", "W", "Zn", "W", "W", "W", "Te", "Te", "Te", "Te", "Te", "Te", "Zn", "Te", "Te", "Zn", "Te", "Zn", "Zn", "Te", "Te", "Te", "Zn", "Zn", "Zn", "Te", "Te", "Te", "Zn", "Zn", "Zn", "Te", "Te", "Te", "Zn", "Zn", "Zn", "Te", "Te", "Te", "Zn", "Zn", "Zn", "Te", "Te", "Te", "Zn", "Zn", "Zn", "Te", "Te", "Te", "Zn", "Zn", "Zn", "Te", "Zn", "Zn", "Te", "Zn", "Te", "Zn", "Te", "Zn", "Te", "Te", "Zn", "Zn", "Te", "Zn", "Zn", "Te", "Te", "Te", "Te", "Te", "Zn", "Te", "Zn", "W", "W", "W", "W", "W", "W", "W", "W", "W", "W", "W", "W", "W", "W", "W", "W", "W", "W", "W", "W", "W", "W", "W", "W", "W", "W", "W", "W", "W", "W", "W", "W", "W", "W", "W", "W", "W", "W", "W", "W"], "cartesian_positions_angstrom": [[-6.961, 3.041, -15.842], [-6.962, 6.119, -15.847], [-10.241, 3.044, -15.847], [-10.238, 6.128, -15.845], [-3.728, 3.051, -15.74], [-0.497, 6.122, -15.735], [-3.728, 6.128, -15.729], [-0.501, 3.046, -15.713], [-8.596, 4.578, -14.438], [-8.593, 1.52, -14.248], [-11.791, 4.594, -14.217], [-5.396, 4.578, -14.198], [-5.369, 1.523, -14.124], [-11.814, 1.521, -14.112], [-2.142, 4.61, -14.101], [-2.118, 1.537, -14.04], [-7.181, 3.196, -12.738], [-7.169, 5.954, -12.737], [-10.035, 5.943, -12.732], [-10.043, 3.195, -12.742], [-0.411, 3.231, -12.653], [-3.851, 3.137, -12.579], [-0.385, 6.035, -12.573], [-3.833, 6.011, -12.539], [-5.744, 1.53, -11.117], [-2.129, 1.438, -11.096], [-11.41, 1.499, -11.099], [-8.596, 4.577, -10.666], [-4.264, 4.625, -10.047], [-12.911, 4.692, -9.899], [-2.092, 3.53, -9.171], [-6.502, 1.669, -7.684], [-10.809, 1.675, -7.65], [-12.848, 6.14, -7.588], [-2.153, 1.507, -7.487], [-4.436, 0.126, -7.461], [-8.663, 0.391, -7.132], [0.0, 4.586, -5.405], [-8.647, 4.586, -5.405], [-4.324, 4.586, -5.405], [-10.809, 3.057, -5.405], [-6.486, 3.057, -5.405], [-2.162, 3.057, -5.405], [-10.809, 1.529, -3.243], [-6.486, 1.529, -3.243], [-2.162, 1.529, -3.243], [-8.647, 0.0, -3.243], [-4.324, 0.0, -3.243], [0.0, 0.0, -3.243], [-8.647, 4.586, -1.081], [-4.324, 4.586, -1.081], [0.0, 4.586, -1.081], [-6.486, 3.057, -1.081], [-2.162, 3.057, -1.081], [-10.809, 3.057, -1.081], [-6.486, 1.529, 1.081], [-2.162, 1.529, 1.081], [-10.809, 1.529, 1.081], [-4.324, 0.0, 1.081], [0.0, 0.0, 1.081], [-8.647, 0.0, 1.081], [-4.324, 4.586, 3.243], [0.0, 4.586, 3.243], [-8.647, 4.586, 3.243], [-2.162, 3.057, 3.243], [-10.809, 3.057, 3.243], [-6.486, 3.057, 3.243], [-2.162, 1.529, 5.405], [-10.809, 1.529, 5.405], [-6.486, 1.529, 5.405], [0.0, 0.0, 5.405], [-8.647, 0.0, 5.405], [-4.324, 0.0, 5.405], [-8.636, 4.57, 7.537], [-2.168, 3.063, 7.549], [-10.815, 3.064, 7.55], [-0.01, 4.588, 7.577], [-6.469, 3.042, 7.57], [-4.323, 4.589, 7.588], [-8.631, 6.123, 9.666], [-10.819, 1.49, 9.684], [-0.015, 0.016, 9.726], [-2.175, 1.537, 9.725], [-6.452, 1.516, 9.75], [-4.307, 6.09, 9.767], [-2.225, 3.227, 11.705], [-8.657, 4.519, 11.743], [-10.856, 3.08, 11.745], [-6.411, 3.176, 11.794], [-0.023, 4.657, 11.929], [-4.306, 4.761, 12.075], [-11.771, 1.968, 14.112], [-2.781, 1.961, 14.353], [-6.448, 1.986, 14.358], [0.071, 5.06, 14.731], [-9.293, 5.041, 14.836], [-2.976, 5.039, 14.864], [-4.649, 3.319, 16.263], [-4.657, 0.648, 16.267], [-11.071, 3.473, 16.338], [-11.058, 0.493, 16.343], [-1.392, 3.401, 16.348], [-1.395, 0.543, 16.359], [-7.669, 0.52, 16.417], [-7.656, 3.46, 16.42], [-2.93, 5.047, 17.794], [-6.155, 5.048, 17.862], [-12.648, 5.044, 17.803], [-9.399, 1.993, 17.846], [-9.4, 5.05, 17.863], [-12.679, 1.986, 17.883], [-2.965, 1.99, 17.916], [-6.15, 1.988, 17.999], [-4.54, 3.531, 19.5], [-4.54, 0.447, 19.502], [-11.037, 3.522, 19.463], [-11.036, 0.456, 19.461], [-1.321, 3.527, 19.479], [-1.321, 0.45, 19.482], [-7.785, 0.455, 19.511], [-7.784, 3.525, 19.511], [-9.409, 1.992, 21.035], [-6.157, 1.992, 21.114], [-2.932, 1.992, 21.086], [-12.667, 1.992, 21.038], [-9.408, 5.045, 21.042], [-6.154, 5.048, 21.086], [-2.933, 5.048, 21.08], [-12.671, 5.045, 21.021], [-11.037, 0.459, 22.587], [-7.772, 0.46, 22.673], [-4.544, 0.464, 22.722], [-1.325, 0.464, 22.665], [-11.037, 3.521, 22.623], [-7.773, 3.522, 22.682], [-4.545, 3.523, 22.726], [-1.326, 3.521, 22.675]]}, "structure_relaxed_in_r2scan": {"lattice_angstrom": [[0.0, 6.115, 0.0], [-12.971, 0.0, 0.0], [-2.456, 2.037, 40.137]], "species": ["W", "W", "W", "W", "W", "W", "W", "W", "W", "W", "W", "W", "W", "W", "W", "W", "W", "W", "W", "W", "Zn", "W", "W", "W", "Te", "Te", "Te", "Te", "Te", "Te", "Zn", "Te", "Te", "Zn", "Te", "Zn", "Zn", "Te", "Te", "Te", "Zn", "Zn", "Zn", "Te", "Te", "Te", "Zn", "Zn", "Zn", "Te", "Te", "Te", "Zn", "Zn", "Zn", "Te", "Te", "Te", "Zn", "Zn", "Zn", "Te", "Te", "Te", "Zn", "Zn", "Zn", "Te", "Te", "Te", "Zn", "Zn", "Zn", "Te", "Zn", "Zn", "Te", "Zn", "Te", "Zn", "Te", "Zn", "Te", "Te", "Zn", "Zn", "Te", "Zn", "Zn", "Te", "Te", "Te", "Te", "Te", "Zn", "Te", "Zn", "W", "W", "W", "W", "W", "W", "W", "W", "W", "W", "W", "W", "W", "W", "W", "W", "W", "W", "W", "W", "W", "W", "W", "W", "W", "W", "W", "W", "W", "W", "W", "W", "W", "W", "W", "W", "W", "W", "W", "W"], "cartesian_positions_angstrom": [[-6.956, 2.982, -15.96], [-6.956, 6.054, -15.967], [-10.222, 2.983, -15.973], [-10.239, 6.06, -15.952], [-3.729, 2.986, -15.871], [-0.484, 6.05, -15.856], [-3.713, 6.062, -15.843], [-0.482, 2.979, -15.827], [-8.588, 4.521, -14.513], [-8.591, 1.457, -14.362], [-11.776, 4.522, -14.332], [-5.386, 4.519, -14.327], [-5.362, 1.458, -14.23], [-11.813, 1.472, -14.244], [-2.133, 4.541, -14.253], [-2.094, 1.486, -14.179], [-7.138, 3.119, -12.857], [-7.094, 5.899, -12.859], [-10.082, 5.878, -12.832], [-10.047, 3.12, -12.849], [-0.42, 3.189, -12.718], [-3.826, 3.057, -12.713], [-0.412, 6.007, -12.717], [-3.747, 5.992, -12.667], [-5.739, 1.45, -11.197], [-2.08, 1.422, -11.189], [-11.419, 1.463, -11.194], [-8.568, 4.542, -10.829], [-4.175, 4.53, -10.286], [-12.862, 4.693, -9.902], [-2.052, 3.582, -9.208], [-6.544, 1.726, -7.68], [-10.819, 1.696, -7.648], [-12.833, 6.116, -7.635], [-2.146, 1.546, -7.513], [-4.453, 0.35, -7.195], [-8.686, 0.426, -7.084], [0.0, 4.586, -5.405], [-8.647, 4.586, -5.405], [-4.324, 4.586, -5.405], [-10.809, 3.057, -5.405], [-6.486, 3.057, -5.405], [-2.162, 3.057, -5.405], [-10.809, 1.529, -3.243], [-6.486, 1.529, -3.243], [-2.162, 1.529, -3.243], [-8.647, 0.0, -3.243], [-4.324, 0.0, -3.243], [0.0, 0.0, -3.243], [-8.647, 4.586, -1.081], [-4.324, 4.586, -1.081], [0.0, 4.586, -1.081], [-6.486, 3.057, -1.081], [-2.162, 3.057, -1.081], [-10.809, 3.057, -1.081], [-6.486, 1.529, 1.081], [-2.162, 1.529, 1.081], [-10.809, 1.529, 1.081], [-4.324, 0.0, 1.081], [0.0, 0.0, 1.081], [-8.647, 0.0, 1.081], [-4.324, 4.586, 3.243], [0.0, 4.586, 3.243], [-8.647, 4.586, 3.243], [-2.162, 3.057, 3.243], [-10.809, 3.057, 3.243], [-6.486, 3.057, 3.243], [-2.162, 1.529, 5.405], [-10.809, 1.529, 5.405], [-6.486, 1.529, 5.405], [0.0, 0.0, 5.405], [-8.647, 0.0, 5.405], [-4.324, 0.0, 5.405], [-8.625, 4.576, 7.535], [-2.164, 3.067, 7.556], [-10.808, 3.075, 7.555], [-0.004, 4.598, 7.585], [-6.456, 3.048, 7.577], [-4.313, 4.604, 7.599], [-8.621, 6.128, 9.67], [-10.798, 1.511, 9.691], [0.008, 0.038, 9.737], [-2.157, 1.554, 9.742], [-6.44, 1.529, 9.758], [-4.295, 6.102, 9.8], [-2.186, 3.318, 11.659], [-8.638, 4.541, 11.745], [-10.848, 3.116, 11.757], [-6.389, 3.197, 11.807], [0.018, 4.716, 11.956], [-4.282, 4.783, 12.107], [-11.874, 1.982, 14.108], [-2.822, 1.953, 14.411], [-6.48, 1.998, 14.348], [0.132, 5.028, 14.741], [-9.328, 5.045, 14.847], [-3.02, 5.031, 14.889], [-4.704, 3.335, 16.258], [-4.743, 0.592, 16.258], [-11.052, 3.434, 16.314], [-11.08, 0.506, 16.314], [-1.377, 3.419, 16.342], [-1.351, 0.5, 16.343], [-7.646, 0.467, 16.391], [-7.642, 3.484, 16.398], [-2.932, 5.026, 17.79], [-6.158, 5.028, 17.88], [-12.65, 5.02, 17.791], [-9.413, 1.973, 17.852], [-9.406, 5.031, 17.832], [-12.711, 1.966, 17.883], [-2.977, 1.964, 17.88], [-6.161, 1.971, 17.985], [-4.549, 3.51, 19.49], [-4.55, 0.433, 19.485], [-11.048, 3.501, 19.436], [-11.05, 0.437, 19.43], [-1.324, 3.511, 19.458], [-1.326, 0.43, 19.46], [-7.798, 0.437, 19.488], [-7.8, 3.506, 19.493], [-9.42, 1.975, 21.026], [-6.166, 1.972, 21.099], [-2.94, 1.97, 21.061], [-12.679, 1.973, 21.026], [-9.421, 5.029, 21.02], [-6.173, 5.029, 21.07], [-2.941, 5.027, 21.063], [-12.672, 5.027, 21.001], [-11.048, 0.443, 22.569], [-7.784, 0.442, 22.643], [-4.557, 0.445, 22.686], [-1.338, 0.446, 22.631], [-11.047, 3.496, 22.599], [-7.787, 3.5, 22.669], [-4.553, 3.504, 22.706], [-1.334, 3.502, 22.652]]}}, {"contact_face": "(110)", "contact_strains_percent": [-3.5, -3.5], "area_angstrom2": 52.9, "formula": "Te28W48Zn26", "electron_barrier_eV": 1.58, "hole_barrier_eV": 0.38, "interface_energy_J_per_m2": 2.23, "k_mesh": [4, 4, 1], "largest_force_eV_per_angstrom": 0.024, "relaxation_settled": true, "thickest_mixed_layer_angstrom": 0.0, "contact_atoms": 48, "contact_atoms_over_3.6_angstrom_from_the_semiconductors": 32, "structure_from_the_learned_potential": {"lattice_angstrom": [[4.324, 6.115, 0.0], [-4.324, 6.115, 0.0], [-0.03, -3.038, 43.379]], "species": ["W", "W", "W", "W", "W", "W", "W", "W", "W", "W", "W", "W", "W", "W", "W", "W", "Te", "Te", "Zn", "Zn", "Te", "Te", "Zn", "Te", "Zn", "Zn", "Te", "Zn", "Te", "Te", "Zn", "Te", "Te", "Zn", "Zn", "Te", "Te", "Zn", "Zn", "Te", "Te", "Zn", "Zn", "Te", "Te", "Zn", "Zn", "Te", "Te", "Zn", "Zn", "Te", "Te", "Zn", "Zn", "Zn", "Te", "Te", "Zn", "Te", "Zn", "Zn", "Te", "Zn", "Te", "Te", "Zn", "Zn", "Te", "Te", "W", "W", "W", "W", "W", "W", "W", "W", "W", "W", "W", "W", "W", "W", "W", "W", "W", "W", "W", "W", "W", "W", "W", "W", "W", "W", "W", "W", "W", "W", "W", "W"], "cartesian_positions_angstrom": [[0.015, 7.851, -18.272], [0.015, 1.738, -18.268], [0.015, 10.913, -18.249], [0.015, 4.793, -18.237], [-2.145, 3.272, -18.216], [2.176, 3.272, -18.216], [2.176, 6.319, -18.21], [-2.145, 6.319, -18.21], [0.015, 9.378, -16.026], [0.015, 3.223, -16.002], [0.014, 0.235, -15.998], [0.015, 6.348, -15.998], [2.168, 7.856, -15.98], [-2.138, 7.856, -15.979], [2.178, 4.802, -15.859], [-2.145, 4.802, -15.858], [0.021, 4.759, -13.779], [0.031, 10.913, -13.756], [0.004, 8.004, -13.716], [0.005, 1.665, -13.672], [-2.099, 7.801, -12.009], [2.104, 7.792, -12.005], [-0.0, 6.244, -11.395], [0.001, 10.89, -9.876], [-2.001, 9.258, -9.702], [2.003, 9.255, -9.701], [0.001, 4.482, -9.571], [0.0, 12.188, -7.614], [-2.164, 7.654, -7.584], [2.163, 7.654, -7.584], [0.0, 6.163, -7.502], [0.0, 10.701, -5.405], [0.0, 4.586, -5.405], [2.162, 3.057, -5.405], [-2.162, 3.057, -5.405], [-2.162, 7.643, -3.243], [2.162, 7.643, -3.243], [-4.324, 6.115, -3.243], [0.0, 6.115, -3.243], [0.0, 10.701, -1.081], [0.0, 4.586, -1.081], [-2.162, 9.172, -1.081], [-2.162, 3.057, -1.081], [-2.162, 7.643, 1.081], [2.162, 7.643, 1.081], [-4.324, 6.115, 1.081], [0.0, 6.115, 1.081], [0.0, 10.701, 3.243], [0.0, 4.586, 3.243], [-2.162, 9.172, 3.243], [-2.162, 3.057, 3.243], [-2.162, 7.643, 5.405], [2.162, 7.643, 5.405], [-4.324, 6.115, 5.405], [0.0, 6.115, 5.405], [2.163, 3.103, 7.506], [0.002, 10.707, 7.58], [-0.001, 4.594, 7.583], [2.164, 9.129, 7.614], [-2.159, 7.535, 9.57], [4.168, 6.195, 9.698], [0.161, 6.195, 9.704], [2.164, 7.827, 9.874], [2.17, 3.188, 11.387], [-0.062, 10.854, 12.005], [0.058, 4.729, 12.003], [-2.161, 4.731, 13.678], [2.157, 4.958, 13.711], [2.144, 7.861, 13.757], [-2.183, 7.822, 13.779], [-0.015, 1.749, 15.866], [-0.016, 7.864, 15.868], [-0.024, 10.918, 15.982], [-0.008, 4.802, 15.982], [2.146, 3.295, 16.002], [-2.178, 3.296, 16.003], [-2.177, 6.288, 16.005], [2.146, 6.326, 16.029], [-0.013, 3.274, 18.213], [-0.016, 9.389, 18.214], [-0.016, 6.341, 18.218], [-0.014, 0.226, 18.218], [-2.177, 7.863, 18.241], [2.147, 7.867, 18.252], [-2.177, 4.807, 18.271], [2.147, 4.806, 18.275], [2.146, 3.279, 20.537], [2.147, 6.339, 20.54], [-0.016, 7.867, 20.538], [-0.015, 1.752, 20.538], [-2.177, 3.28, 20.539], [-0.015, 10.924, 20.541], [-0.015, 4.809, 20.54], [-2.177, 6.339, 20.538], [2.147, 4.812, 22.842], [2.148, 7.87, 22.844], [-0.015, 9.397, 22.843], [-0.015, 3.282, 22.846], [-2.177, 4.812, 22.842], [-0.015, 0.227, 22.845], [-0.015, 6.342, 22.842], [-2.178, 7.87, 22.843]]}, "structure_relaxed_in_r2scan": {"lattice_angstrom": [[4.324, 6.115, 0.0], [-4.324, 6.115, 0.0], [-0.027, -3.046, 43.363]], "species": ["W", "W", "W", "W", "W", "W", "W", "W", "W", "W", "W", "W", "W", "W", "W", "W", "Te", "Te", "Zn", "Zn", "Te", "Te", "Zn", "Te", "Zn", "Zn", "Te", "Zn", "Te", "Te", "Zn", "Te", "Te", "Zn", "Zn", "Te", "Te", "Zn", "Zn", "Te", "Te", "Zn", "Zn", "Te", "Te", "Zn", "Zn", "Te", "Te", "Zn", "Zn", "Te", "Te", "Zn", "Zn", "Zn", "Te", "Te", "Zn", "Te", "Zn", "Zn", "Te", "Zn", "Te", "Te", "Zn", "Zn", "Te", "Te", "W", "W", "W", "W", "W", "W", "W", "W", "W", "W", "W", "W", "W", "W", "W", "W", "W", "W", "W", "W", "W", "W", "W", "W", "W", "W", "W", "W", "W", "W", "W", "W"], "cartesian_positions_angstrom": [[0.014, 7.848, -18.26], [0.014, 1.735, -18.257], [0.014, 10.909, -18.234], [0.014, 4.79, -18.221], [-2.147, 3.269, -18.213], [2.174, 3.269, -18.213], [2.174, 6.315, -18.203], [-2.146, 6.315, -18.202], [0.014, 9.392, -16.029], [0.013, 3.245, -16.006], [0.013, 0.203, -16.004], [0.014, 6.317, -15.987], [2.169, 7.846, -15.958], [-2.142, 7.846, -15.958], [2.175, 4.792, -15.838], [-2.147, 4.792, -15.839], [0.018, 4.746, -13.738], [0.021, 10.905, -13.723], [0.006, 7.988, -13.754], [0.004, 1.645, -13.713], [-2.094, 7.791, -12.038], [2.105, 7.79, -12.036], [0.004, 6.251, -11.394], [0.003, 10.899, -9.863], [-1.996, 9.266, -9.713], [2.002, 9.267, -9.713], [0.003, 4.495, -9.565], [0.002, 12.181, -7.603], [-2.163, 7.66, -7.593], [2.167, 7.66, -7.593], [0.002, 6.168, -7.495], [0.0, 10.701, -5.405], [0.0, 4.586, -5.405], [2.162, 3.057, -5.405], [-2.162, 3.057, -5.405], [-2.162, 7.643, -3.243], [2.162, 7.643, -3.243], [-4.324, 6.115, -3.243], [0.0, 6.115, -3.243], [0.0, 10.701, -1.081], [0.0, 4.586, -1.081], [-2.162, 9.172, -1.081], [-2.162, 3.057, -1.081], [-2.162, 7.643, 1.081], [2.162, 7.643, 1.081], [-4.324, 6.115, 1.081], [0.0, 6.115, 1.081], [0.0, 10.701, 3.243], [0.0, 4.586, 3.243], [-2.162, 9.172, 3.243], [-2.162, 3.057, 3.243], [-2.162, 7.643, 5.405], [2.162, 7.643, 5.405], [-4.324, 6.115, 5.405], [0.0, 6.115, 5.405], [2.16, 3.111, 7.496], [0.003, 10.718, 7.594], [-0.006, 4.603, 7.594], [2.16, 9.122, 7.605], [-2.165, 7.555, 9.568], [4.159, 6.21, 9.714], [0.159, 6.21, 9.714], [2.159, 7.842, 9.866], [2.159, 3.198, 11.395], [-0.067, 10.854, 12.041], [0.058, 4.738, 12.039], [-2.166, 4.712, 13.717], [2.156, 4.94, 13.756], [2.143, 7.857, 13.726], [-2.179, 7.813, 13.742], [-0.012, 1.745, 15.842], [-0.014, 7.86, 15.842], [-0.019, 10.913, 15.962], [-0.006, 4.798, 15.962], [2.149, 3.27, 15.991], [-2.174, 3.27, 16.008], [-2.174, 6.312, 16.01], [2.149, 6.345, 16.032], [-0.011, 3.268, 18.206], [-0.015, 9.383, 18.206], [-0.014, 6.337, 18.217], [-0.012, 0.222, 18.217], [-2.175, 7.858, 18.225], [2.149, 7.862, 18.238], [-2.175, 4.802, 18.26], [2.149, 4.801, 18.263], [2.149, 3.272, 20.532], [2.149, 6.332, 20.536], [-0.014, 7.86, 20.526], [-0.012, 1.746, 20.526], [-2.175, 3.273, 20.533], [-0.013, 10.917, 20.542], [-0.013, 4.802, 20.542], [-2.175, 6.332, 20.534], [2.149, 4.802, 22.825], [2.15, 7.861, 22.841], [-0.013, 9.388, 22.834], [-0.013, 3.273, 22.835], [-2.175, 4.802, 22.825], [-0.013, 0.218, 22.833], [-0.013, 6.333, 22.83], [-2.176, 7.861, 22.841]]}}, {"contact_face": "(110)", "contact_strains_percent": [-3.5, -3.5], "area_angstrom2": 79.3, "formula": "Te37W72Zn35", "electron_barrier_eV": 0.87, "hole_barrier_eV": 1.09, "interface_energy_J_per_m2": 2.37, "rough_electron_barriers_at_the_semiconductors_upper_and_lower_faces_from_the_field_in_its_middle_eV": [1.18, 0.57], "depth_of_the_deepest_atom_whose_bonding_differs_from_the_bulks_angstrom": 4.2, "k_mesh": [4, 4, 1], "largest_force_eV_per_angstrom": 0.055, "relaxation_settled": true, "thickest_mixed_layer_angstrom": 0.0, "contact_atoms": 72, "contact_atoms_over_3.6_angstrom_from_the_semiconductors": 48, "structure_from_the_learned_potential": {"lattice_angstrom": [[4.324, 6.115, 0.0], [-8.647, 6.115, 0.0], [4.566, -0.933, 40.31]], "species": ["W", "W", "W", "W", "W", "W", "W", "W", "W", "W", "W", "W", "W", "W", "W", "W", "W", "W", "W", "W", "W", "W", "W", "W", "Te", "Zn", "Te", "Te", "Zn", "Te", "Te", "Te", "Te", "Zn", "Zn", "Zn", "Te", "Zn", "Te", "Te", "Zn", "Zn", "Te", "Te", "Te", "Zn", "Zn", "Zn", "Te", "Te", "Te", "Zn", "Zn", "Zn", "Te", "Te", "Te", "Zn", "Zn", "Zn", "Te", "Te", "Te", "Zn", "Zn", "Zn", "Te", "Te", "Te", "Zn", "Zn", "Zn", "Te", "Te", "Te", "Zn", "Zn", "Zn", "Zn", "Te", "Zn", "Zn", "Te", "Te", "Zn", "Zn", "Te", "Te", "Te", "Zn", "Te", "Te", "Te", "Zn", "Zn", "Zn", "W", "W", "W", "W", "W", "W", "W", "W", "W", "W", "W", "W", "W", "W", "W", "W", "W", "W", "W", "W", "W", "W", "W", "W", "W", "W", "W", "W", "W", "W", "W", "W", "W", "W", "W", "W", "W", "W", "W", "W", "W", "W", "W", "W", "W", "W", "W", "W"], "cartesian_positions_angstrom": [[-4.422, 4.25, -16.901], [1.363, 6.282, -16.886], [-0.122, 1.184, -16.881], [-1.528, 5.265, -16.874], [-2.978, 9.33, -16.871], [-0.816, 7.817, -16.876], [-6.583, 5.773, -16.873], [-5.875, 8.32, -16.862], [0.619, 3.728, -16.862], [-3.706, 6.808, -16.855], [-5.141, 10.847, -16.83], [-2.254, 2.719, -16.817], [-0.048, 5.778, -14.688], [-7.4, 7.797, -14.656], [-3.019, 4.802, -14.636], [-3.698, 11.361, -14.611], [-1.5, 9.874, -14.624], [-5.179, 6.312, -14.578], [-2.236, 7.308, -14.572], [0.646, 8.342, -14.567], [2.79, 6.738, -14.547], [2.038, 4.21, -14.539], [-4.422, 8.827, -14.516], [-0.857, 3.254, -14.45], [-1.513, 5.545, -12.47], [-4.58, 4.711, -12.41], [-2.666, 8.936, -12.37], [-6.11, 8.161, -12.351], [3.481, 5.487, -12.286], [-2.155, 1.967, -12.212], [-4.304, 4.567, -9.792], [-4.407, 10.934, -9.764], [0.122, 4.585, -9.698], [-2.034, 3.146, -9.614], [-6.421, 9.257, -9.554], [-2.26, 9.414, -9.532], [-2.164, 7.637, -7.623], [0.012, 6.066, -7.557], [-6.455, 7.602, -7.567], [2.116, 7.657, -7.561], [-4.305, 6.117, -7.54], [-0.042, 0.084, -7.476], [-4.324, 4.586, -5.405], [-4.324, 10.701, -5.405], [0.0, 4.586, -5.405], [-2.162, 9.172, -5.405], [-6.486, 9.172, -5.405], [-2.162, 3.057, -5.405], [-2.162, 7.643, -3.243], [-6.486, 7.643, -3.243], [-2.162, 1.529, -3.243], [-4.324, 6.115, -3.243], [-8.647, 6.115, -3.243], [0.0, 6.115, -3.243], [-4.324, 4.586, -1.081], [-4.324, 10.701, -1.081], [0.0, 4.586, -1.081], [-2.162, 9.172, -1.081], [-6.486, 9.172, -1.081], [-2.162, 3.057, -1.081], [-2.162, 7.643, 1.081], [-6.486, 7.643, 1.081], [-2.162, 1.529, 1.081], [-4.324, 6.115, 1.081], [-8.647, 6.115, 1.081], [0.0, 6.115, 1.081], [-4.324, 4.586, 3.243], [-4.324, 10.701, 3.243], [0.0, 4.586, 3.243], [-2.162, 9.172, 3.243], [-6.486, 9.172, 3.243], [-2.162, 3.057, 3.243], [-2.162, 7.643, 5.405], [-6.486, 7.643, 5.405], [-2.162, 1.529, 5.405], [-4.324, 6.115, 5.405], [-8.647, 6.115, 5.405], [0.0, 6.115, 5.405], [-2.337, 3.268, 7.359], [-4.269, 10.605, 7.498], [-1.966, 9.22, 7.526], [2.159, 3.087, 7.53], [-0.036, 4.55, 7.545], [-4.345, 4.81, 7.702], [-0.135, 6.337, 9.421], [-8.617, 6.136, 9.466], [2.168, 7.606, 9.555], [-2.24, 7.79, 9.773], [-6.483, 7.679, 9.788], [-4.875, 7.644, 11.971], [-3.766, 4.707, 11.979], [-0.257, 4.927, 11.995], [-4.193, 10.928, 12.0], [-1.664, 8.943, 12.008], [0.886, 2.062, 12.016], [2.067, 7.027, 12.067], [-2.012, 4.841, 14.176], [-0.551, 0.765, 14.178], [-3.463, 8.902, 14.178], [-4.178, 6.367, 14.223], [0.158, 3.303, 14.244], [-1.293, 7.386, 14.285], [0.89, 5.88, 14.292], [-7.031, 5.356, 14.292], [3.003, 4.316, 14.298], [-4.915, 3.802, 14.3], [-2.73, 2.302, 14.311], [-6.326, 7.89, 14.321], [-4.173, 10.951, 16.505], [-2.725, 6.869, 16.511], [-1.295, 2.807, 16.521], [0.149, 7.896, 16.542], [-4.883, 8.398, 16.538], [0.863, 1.272, 16.539], [-0.567, 5.341, 16.545], [2.325, 6.371, 16.55], [-2.025, 9.418, 16.551], [-5.605, 5.853, 16.554], [1.583, 3.82, 16.555], [-3.456, 4.339, 16.554], [0.868, 5.86, 18.842], [0.147, 3.309, 18.838], [-0.573, 0.76, 18.832], [-1.295, 7.384, 18.839], [-2.016, 4.838, 18.838], [-2.736, 2.29, 18.841], [-3.457, 8.913, 18.834], [-4.177, 6.366, 18.841], [-4.899, 3.815, 18.846], [3.031, 4.327, 18.84], [-6.338, 7.894, 18.841], [-7.06, 5.346, 18.841], [-0.578, 5.352, 21.141], [-1.295, 2.801, 21.139], [2.308, 6.368, 21.142], [-2.74, 6.875, 21.142], [-3.46, 4.325, 21.146], [0.143, 7.895, 21.15], [-4.899, 8.407, 21.145], [-5.621, 5.857, 21.152], [-2.017, 9.419, 21.149], [1.589, 3.82, 21.144], [0.869, 1.273, 21.14], [-4.177, 10.953, 21.14]]}, "structure_relaxed_in_r2scan": {"lattice_angstrom": [[4.324, 6.115, 0.0], [-8.647, 6.115, 0.0], [4.569, -0.929, 40.308]], "species": ["W", "W", "W", "W", "W", "W", "W", "W", "W", "W", "W", "W", "W", "W", "W", "W", "W", "W", "W", "W", "W", "W", "W", "W", "Te", "Zn", "Te", "Te", "Zn", "Te", "Te", "Te", "Te", "Zn", "Zn", "Zn", "Te", "Zn", "Te", "Te", "Zn", "Zn", "Te", "Te", "Te", "Zn", "Zn", "Zn", "Te", "Te", "Te", "Zn", "Zn", "Zn", "Te", "Te", "Te", "Zn", "Zn", "Zn", "Te", "Te", "Te", "Zn", "Zn", "Zn", "Te", "Te", "Te", "Zn", "Zn", "Zn", "Te", "Te", "Te", "Zn", "Zn", "Zn", "Zn", "Te", "Zn", "Zn", "Te", "Te", "Zn", "Zn", "Te", "Te", "Te", "Zn", "Te", "Te", "Te", "Zn", "Zn", "Zn", "W", "W", "W", "W", "W", "W", "W", "W", "W", "W", "W", "W", "W", "W", "W", "W", "W", "W", "W", "W", "W", "W", "W", "W", "W", "W", "W", "W", "W", "W", "W", "W", "W", "W", "W", "W", "W", "W", "W", "W", "W", "W", "W", "W", "W", "W", "W", "W"], "cartesian_positions_angstrom": [[-4.418, 4.249, -16.9], [1.359, 6.29, -16.86], [-0.116, 1.188, -16.863], [-1.524, 5.268, -16.866], [-2.975, 9.339, -16.877], [-0.816, 7.816, -16.88], [-6.585, 5.779, -16.871], [-5.868, 8.325, -16.864], [0.628, 3.736, -16.861], [-3.706, 6.806, -16.849], [-5.137, 10.858, -16.823], [-2.254, 2.725, -16.837], [-0.061, 5.763, -14.638], [-7.36, 7.802, -14.645], [-3.025, 4.794, -14.635], [-3.681, 11.384, -14.59], [-1.506, 9.865, -14.631], [-5.162, 6.304, -14.564], [-2.239, 7.309, -14.579], [0.657, 8.321, -14.558], [2.804, 6.742, -14.53], [2.055, 4.232, -14.508], [-4.396, 8.826, -14.519], [-0.846, 3.241, -14.487], [-1.564, 5.565, -12.44], [-4.565, 4.675, -12.442], [-2.655, 8.963, -12.342], [-6.151, 8.285, -12.32], [3.286, 5.39, -12.296], [-2.179, 1.969, -12.182], [-4.299, 4.566, -9.802], [-4.379, 10.952, -9.779], [0.142, 4.596, -9.715], [-2.027, 3.158, -9.621], [-6.384, 9.308, -9.474], [-2.249, 9.412, -9.536], [-2.162, 7.636, -7.612], [0.017, 6.055, -7.584], [-6.45, 7.586, -7.54], [2.12, 7.665, -7.551], [-4.294, 6.096, -7.574], [-0.055, 0.076, -7.504], [-4.324, 4.586, -5.405], [-4.324, 10.701, -5.405], [0.0, 4.586, -5.405], [-2.162, 9.172, -5.405], [-6.486, 9.172, -5.405], [-2.162, 3.057, -5.405], [-2.162, 7.643, -3.243], [-6.486, 7.643, -3.243], [-2.162, 1.529, -3.243], [-4.324, 6.115, -3.243], [-8.647, 6.115, -3.243], [0.0, 6.115, -3.243], [-4.324, 4.586, -1.081], [-4.324, 10.701, -1.081], [0.0, 4.586, -1.081], [-2.162, 9.172, -1.081], [-6.486, 9.172, -1.081], [-2.162, 3.057, -1.081], [-2.162, 7.643, 1.081], [-6.486, 7.643, 1.081], [-2.162, 1.529, 1.081], [-4.324, 6.115, 1.081], [-8.647, 6.115, 1.081], [0.0, 6.115, 1.081], [-4.324, 4.586, 3.243], [-4.324, 10.701, 3.243], [0.0, 4.586, 3.243], [-2.162, 9.172, 3.243], [-6.486, 9.172, 3.243], [-2.162, 3.057, 3.243], [-2.162, 7.643, 5.405], [-6.486, 7.643, 5.405], [-2.162, 1.529, 5.405], [-4.324, 6.115, 5.405], [-8.647, 6.115, 5.405], [0.0, 6.115, 5.405], [-2.335, 3.242, 7.397], [-4.277, 10.597, 7.47], [-1.964, 9.223, 7.548], [2.152, 3.066, 7.576], [-0.039, 4.54, 7.526], [-4.336, 4.805, 7.686], [-0.143, 6.355, 9.382], [-8.627, 6.134, 9.436], [2.156, 7.596, 9.576], [-2.236, 7.796, 9.762], [-6.501, 7.673, 9.799], [-4.854, 7.646, 11.971], [-3.742, 4.659, 11.97], [-0.259, 4.976, 11.984], [-4.195, 10.941, 11.979], [-1.721, 8.942, 12.031], [0.832, 2.056, 12.02], [2.124, 7.044, 12.092], [-2.012, 4.853, 14.198], [-0.564, 0.782, 14.183], [-3.457, 8.902, 14.175], [-4.192, 6.385, 14.193], [0.169, 3.304, 14.224], [-1.295, 7.399, 14.256], [0.883, 5.893, 14.293], [-7.053, 5.372, 14.292], [3.019, 4.315, 14.304], [-4.915, 3.812, 14.299], [-2.739, 2.312, 14.273], [-6.331, 7.9, 14.303], [-4.174, 10.963, 16.546], [-2.731, 6.882, 16.502], [-1.293, 2.816, 16.515], [0.146, 7.905, 16.54], [-4.893, 8.417, 16.533], [0.87, 1.274, 16.534], [-0.569, 5.358, 16.551], [2.324, 6.383, 16.55], [-2.03, 9.427, 16.551], [-5.6, 5.862, 16.565], [1.576, 3.831, 16.567], [-3.456, 4.341, 16.557], [0.869, 5.873, 18.852], [0.15, 3.316, 18.844], [-0.571, 0.773, 18.846], [-1.295, 7.396, 18.847], [-2.014, 4.847, 18.836], [-2.732, 2.3, 18.852], [-3.453, 8.919, 18.843], [-4.177, 6.377, 18.849], [-4.895, 3.823, 18.856], [3.033, 4.336, 18.847], [-6.336, 7.904, 18.861], [-7.056, 5.354, 18.849], [-0.573, 5.359, 21.131], [-1.293, 2.813, 21.132], [2.316, 6.376, 21.139], [-2.736, 6.881, 21.134], [-3.457, 4.338, 21.144], [0.147, 7.904, 21.146], [-4.894, 8.414, 21.145], [-5.615, 5.863, 21.156], [-2.013, 9.431, 21.142], [1.591, 3.832, 21.144], [0.873, 1.28, 21.135], [-4.17, 10.961, 21.136]]}}], "notes_on_the_results": {"notes": ["in cell 1 the two interfaces together are rich in the semiconductor's anions, as the search could choose among a face's endings and add atoms; a real contact with fewer to draw on could have another barrier", "the search could add or remove atoms at the chemical potentials given, as if from a reservoir, and the interface energy includes what that gained; had the two crystals been their only source, with pure elements left over, the same cells would give 2.50 J/m², or less if those elements reacted in turn", "the calculated gap is 0.2 to 0.4 eV narrower than the measured one"]}, "run_times": ["structure search with the learned potential PET-MAD, 3 runs (102 to 144 atoms): 595 to 710 s each on 16 vCPUs (AMD EPYC).", "r²SCAN relaxation in our DFT code, 3 runs (102 to 144 atoms): 125 to 434 s each on 16 vCPUs (AMD EPYC).", "r²SCAN single point in our DFT code (137 atoms): 782 s on 16 vCPUs (AMD EPYC).", "r²SCAN single point in our DFT code (102 atoms): 159 s on 16 vCPUs (AMD EPYC).", "r²SCAN single point in our DFT code (144 atoms): 186 s on 60 vCPUs (AMD EPYC)."]}